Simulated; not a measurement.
{"formula": "Mg4Pt3Ag", "space_group": "R-3m", "property": "electric field gradients and quadrupole couplings", "method": {"name": "r²SCAN", "program": "dft", "known_error": "These runs use's own PAW data, which differ from the ground state's."}, "notes": ["The gradients are for atoms at rest. Vzz is the tensor's principal value of largest size. A coupling is the size of eQVzz/h, for the isotope's tabulated quadrupole moment Q (Stone, IAEA, INDC(NDS)-0833, 2021). A site's number counts its element's sites in the structure's order.", "Spin–orbit coupling is left out, which can move the gradients at and beside Pt. In our tests it moved some heavy elements' by next to nothing, and Bi's in Bi₂Se₃ by over half."], "caution": "Some of these results are doubtful; see the notes after them.", "structure": {"cell": {"a": 4.491, "c": 22.026}, "sites": [["Mg", "6c", 0, 0, 0.1226], ["Mg", "6c", 0, 0, 0.3725], ["Pt", "3a", 0, 0, 0], ["Pt", "6c", 0, 0, 0.2489], ["Ag", "3b", 0, 0, 0.5]], "relaxed_in": "r²SCAN", "starting_structure": "a calculated one from the Alexandria database"}, "values": {"sites": {"Mg1": {"Vzz_1e21_V_per_m2": -0.46, "asymmetry": 0.0, "isotope": "25Mg", "quadrupole_coupling_size_MHz": 2.24, "highest_NQR_line_MHz": 0.671}, "Mg2": {"Vzz_1e21_V_per_m2": 0.47, "asymmetry": 0.0, "isotope": "25Mg", "quadrupole_coupling_size_MHz": 2.26, "highest_NQR_line_MHz": 0.677}, "Pt1": {"Vzz_1e21_V_per_m2": -0.92, "asymmetry": 0.0, "Vzz_axis": "along c (towards a neighbouring Mg)"}, "Pt2": {"Vzz_1e21_V_per_m2": -0.44, "asymmetry": 0.0, "Vzz_axis": "along c (towards a neighbouring Mg)"}, "Ag": {"Vzz_1e21_V_per_m2": 0.5, "asymmetry": 0.0}}}, "ground_state": {"method": "r²SCAN", "program": "dft", "energy_above_hull_meV_per_atom": 18, "magnetic_order": "none"}, "notes_on_the_results": {"notes": ["At Pt1, a coarser mesh of k-points changes the gradient by 10%.", "By Löwdin's projections in the DFT code, Pt1's d orbitals hold 9.46 electrons, and dxy + dx²−y² − (dxz + dyz)/2 − dz² is 0.00, with z along the axis of Vzz; Pt2's d orbitals hold 9.47 electrons, and dxy + dx²−y² − (dxz + dyz)/2 − dz² is 0.00, with z along the axis of Vzz. These counts move charge from anions to cations, so they compare only between sites with like neighbours, and to about 0.03 electron. A positive imbalance makes Vzz more positive, but uneven p orbitals, which aren't counted, often outweigh it.", "The gradient at Pt1 and Pt2 is what is left of large parts that cancel.", "At Mg1, Mg2 and Ag, a coarser mesh of k-points may change the gradient by up to a quarter, or by 0.04 × 10²¹ V/m² where it is small.", "We haven't compared a gradient at Pt1 and Pt2 with measurement, so the known error doesn't cover it."]}, "run_times": {"this_property": ["r²SCAN single point with electric field gradients (8 atoms, 2,916 k-points): 1.8 min on 4 vCPUs (Intel Xeon).", "r²SCAN single point with electric field gradients on a coarser k-mesh as a check (8 atoms, 1,372 k-points): 30 s on 4 vCPUs (Intel Xeon).", "r²SCAN single point (8 atoms, 864 k-points): 18 s on 4 vCPUs (AMD EPYC).", "Together these used 10 vCPU-minutes."]}}